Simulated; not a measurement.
{"formula": "Y6BiP2Se3", "space_group": "C2/m", "property": "relaxed structure and formation energy", "method": {"name": "r²SCAN+rVV10", "program": "dft"}, "notes": ["A learned potential took the relaxation's first steps, and DFT finished it. No distortion of lower symmetry was looked for, except any that an order of spins or orbitals brings, so the crystal may be unstable against one.", "The values with spin–orbit coupling rest on a further run, with no atom moved. All the others leave it out.", "The hull is built from a list of measured and predicted phases of these elements, in the same method. Most of those were relaxed by a learned potential and then loosely by DFT, which in a few left the potential's cell as it was.", "In our tests the cohesive energies of 22 transition metals missed by 0.4 eV per atom on average, and a compound carries its elements' errors in proportion.", "Without spin–orbit coupling, which lowers free atoms of Tl, Pb, Bi and Po, the cohesive energy is too high.", "The states at the Fermi level are averaged over about 0.1 eV.", "A label such as Y1 counts that element's sites, in the structure's order.", "Our list of phases has no other structure of this formula, so none was compared."], "values": {"formation_energy_eV_per_atom": -1.875, "energy_above_hull_meV_per_atom": 41, "cohesive_energy_eV_per_atom": 5.53, "band_gap_eV": 0.0, "states_at_fermi_level_per_eV_per_atom": 0.32, "unenhanced_sommerfeld_coefficient_mJ_per_K2_per_mol_of_atoms": 0.75, "density_g_per_cm3": 5.84, "volume_Å3_per_atom": 24.65, "magnetic_order": "none", "formation_energy_with_spin_orbit_eV_per_atom": -1.872, "band_gap_with_spin_orbit_eV": 0.0, "states_at_fermi_level_with_spin_orbit_per_eV_per_atom": 0.32, "dimensions_of_bonding": 3, "is_polar": false, "nearest_neighbours_Å": {"Y–P": 2.77, "Y–Se": 2.83, "Y–Bi": 3.0}, "neighbours": {"Y1": "3 P (1 at 2.77 and 2 at 2.81 Å) and 3 Se (2 at 3.01 and 1 at 3.03 Å) [YP₃Se₃ octahedron, angles 85 to 93°]", "Y2": "2 P at 2.80 Å, 3 Se (1 at 2.86 and 2 at 3.04 Å) and 1 Bi at 3.04 Å", "Y3": "1 P at 2.77 Å, 3 Se (2 at 2.83 and 1 at 3.02 Å) and 2 Bi at 3.00 Å [YPSe₃, with angles of 89, 92, 94 and 176°]", "Bi": "6 Y (4 at 3.00 and 2 at 3.04 Å) [octahedron, angles 84 to 96°]", "P": "6 Y (2 at 2.77, 2 at 2.80 and 2 at 2.81 Å)", "Se1": "6 Y (4 at 2.83 and 2 at 3.03 Å)", "Se2": "6 Y at 2.86 to 3.04 Å"}, "shortest_distances_of_other_pairs_Å": {"Y–Y": 3.84}, "lowest_mixture_of_other_formulas": [{"formula": "Y2PSe", "space_group": "R-3m", "share_of_atoms": 0.5, "formation_energy_eV_per_atom": -2.07, "structure_is_by_analogy": true}, {"formula": "Y4PSe3", "space_group": "Cmmm", "share_of_atoms": 0.333, "formation_energy_eV_per_atom": -2.074, "structure_is_from": "Alexandria"}, {"formula": "YBi", "space_group": "Fm-3m", "share_of_atoms": 0.167, "formation_energy_eV_per_atom": -1.141, "structure_is_from": "the Materials Project"}], "energy_above_that_mixture_meV_per_atom": 41}, "structure": {"cell": {"a": 17.939, "b": 4.088, "c": 8.284, "beta": 103.08}, "sites": [["Y", "4i", 0.1732, 0, 0.5735], ["Y", "4i", 0.1738, 0, 0.1103], ["Y", "4i", 0.4904, 0, 0.7314], ["Bi", "2a", 0, 0, 0], ["P", "4i", 0.3317, 0, 0.6622], ["Se", "2c", 0, 0, 0.5], ["Se", "4i", 0.3372, 0, 0.1655]], "relaxed_in": "r²SCAN+rVV10", "before_relaxation": {"source": "a calculated one from the Alexandria database", "space_group": "C2/m", "cell": {"a": 18.052, "b": 4.111, "c": 8.337, "beta": 103.08}, "sites": [["Y", "4i", 0.1735, 0, 0.5732], ["Y", "4i", 0.1745, 0, 0.1115], ["Y", "4i", 0.4896, 0, 0.7303], ["Bi", "2a", 0, 0, 0], ["P", "4i", 0.3314, 0, 0.6619], ["Se", "2c", 0, 0, 0.5], ["Se", "4i", 0.3375, 0, 0.1658]]}}, "notes_on_the_results": {"notes": ["Through its 3 P and 3 Se, Y1 shares edges with 12 Y, and corners with 6 Y (Y–P/Se–Y 173 to 180°). Through its 2 P and 3 Se, Y2 shares edges with 8 Y, and corners with 9 Y (Y–P/Se–Y 93 to 176°). Through its 1 P and 3 Se, Y3 shares edges with 5 Y, and corners with 10 Y (Y–P/Se–Y 92 to 180°). That count leaves out Bi.", "The formation energy is relative to hcp Y (ferromagnetic in r²SCAN+rVV10, unlike the real metal; the moments lower that metal by about 40 meV per Y atom), rhombohedral Bi, black P (measured enthalpies usually start from red P or else from white P, which lies higher) and trigonal Se.", "No lower state came from starting with parallel spins."], "on_the_method": {"known_error": "On compounds with a large volume per atom in our tests, it missed measured formation enthalpies by 0.06 eV per atom and volumes by 1.7% on average. Its competing phases and elements may have used any of our builds. Put on one zero, their energies agreed within 0.13 meV per atom in nine of ten, but about one magnetic run in fifty ended in another state."}}, "run_times": {"relaxation_and_ground_state": ["The learned potential PET-MAD, first guess at the structure, which DFT may not use (12 atoms): 20 s on 4 vCPUs (AMD EPYC).", "r²SCAN+rVV10 single point (12 atoms, 36 k-points, spin-polarised): 19 s on 4 vCPUs (AMD EPYC).", "r²SCAN+rVV10 single point, 4 runs (12 atoms): from 9 s (135 k-points, light settings) to 13 s (288 k-points) on 16 vCPUs (AMD EPYC), summing to 41 s.", "r²SCAN+rVV10 relaxation (12 atoms, 135 k-points, 5 steps): 14 s on 16 vCPUs (AMD EPYC).", "r²SCAN+rVV10 single point with band energies (12 atoms, 160 k-points, bands at 225 k-points): 22 s on 16 vCPUs (AMD EPYC).", "r²SCAN+rVV10 single point with density of states (12 atoms, 80 k-points, 640-point k-mesh for the density of states): 17 s on 16 vCPUs (AMD EPYC).", "r²SCAN+rVV10+SOC single point with density of states (12 atoms, 80 k-points, 640-point k-mesh for the density of states): 54 s on 16 vCPUs (AMD EPYC).", "Together these used 42 vCPU-minutes."]}}